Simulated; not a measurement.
{"formula": "UN", "space_group": "Fm-3m", "property": "relaxed structure and ground state", "method": {"name": "PBE+D3", "program": "dft", "in_general": "The crystal is relaxed with density functional theory in a plane-wave PAW code, using PBE+D3, with spin. That is PBE, a GGA functional, with the D3(BJ) correction for dispersion forces. DFT starts from a learned potential's guess (PET-MAD or PET-OMat) where that lies near the starting structure, and from the starting structure too where the guess goes far. A few collinear magnetic orders are tried wherever a moment survives, and the relaxation keeps the starting symmetry unless such an order lowers it. All this is at 0 K, for perfectly ordered crystals, without zero-point energy, spin–orbit coupling or a Hubbard U.", "caveats": ["The moments on uranium are the spins alone, without the orbital moment, which opposes the spin and is usually as large or larger. The real moments on uranium, and their order, may be quite different, and in many such metals they vanish.", "Spin–orbit coupling, which is left out, splits the 5f bands of uranium, and DFT can miss strong correlation in them, so the real states at the Fermi level may be quite different."]}, "notes": ["The moments on uranium are the spins alone, without the orbital moment, which opposes the spin and is usually as large or larger. The real moments on uranium, and their order, may be quite different, and in many such metals they vanish.", "Uranium has no stable isotope, so this crystal is radioactive."], "caution": "Some of these results are doubtful; see the notes after them.", "structure": {"cell": {"a": 4.829}, "sites": [["U", "4a", 0, 0, 0], ["N", "4b", 0.5, 0.5, 0.5]], "relaxed_in": "PBE+D3", "starting_structure": "a measured one from the Crystallography Open Database", "before_relaxation": {"space_group": "Fm-3m", "cell": {"a": 4.89}, "sites": [["U", "4a", 0, 0, 0], ["N", "4b", 0.5, 0.5, 0.5]]}}, "values": {"volume_Å3_per_atom": 14.08, "density_g_per_cm3": 14.87, "formation_energy_eV_per_atom": -1.315, "band_gap_eV": 0.0, "magnetic_order": "ferromagnetic", "net_spin_moment_μB_per_formula_unit": 1.2, "largest_atomic_spin_moment_μB": 0.97}, "measured": ["Measured at an unlisted temperature: a = 4.890 Å (Monatshefte für Chemie 110, 1109, 1979; COD 1537957). The relaxed volume is 3.7% smaller."], "notes_on_the_results": {"notes": ["Relaxed UN: space group Fm-3m, 2 atoms in the primitive cell, 14.08 Å³ per atom, 14.87 g/cm³", "Neighbours: U has 6 N at 2.41 Å and 12 U at 3.41 Å [UN₆ octahedron]. N has 6 U at 2.41 Å.", "Formation energy: −1.315 eV per atom, from α-U (space group Cmcm) and N₂ molecules.", "Magnetism: ferromagnetic, with a net moment of 1.20 μB per formula unit (μ₀M = 0.497 T). The pairs that N bridges at over 140° are U–N–U at 4.83 Å (180°). The moments within atomic spheres, whose radii are about 0.4 of each atom's shortest bond and so grow with it, are U 0.97, N −0.06 μB.", "This is the lowest state found from 15 collinear starts. On the structure relaxed from parallel spins, rougher runs with fewer k-points give the states these energies in meV per U, by the share of U–U pairs that are opposed: parallel, 0; 1/3 at 3.41 Å and 1/3 at 4.83 Å, +18.8; 1/4 at 3.41 Å and half at 4.83 Å, +20; 2/3 at 3.41 Å and none at 4.83 Å, +40; half at 3.41 Å and all at 4.83 Å, +41. With each relaxed and with the full k-points, the best other state of short period lies 40 meV per U higher. An order that turns over less often, as with two layers up and two down, or unevenly, as with one spin in four, lies closer to parallel spins, at +18.0 meV per U with the full k-points, but isn't counted as the best other state. At least one more order whose period is longer than the shortest in its direction lies closer too, and isn't counted either. The list leaves out further states, from +66 up.", "The fillings of the 5f orbitals in these states weren't compared, so some of the difference between them may not be a coupling of the spins. A test from parallel spins can end in the filling that they have here, and so can't rule that out.", "Band gap (PBE+D3): none, so it is a metal. The density of states at the Fermi level, averaged over about 0.1 eV, is 1.91 per eV per atom. Its spin polarisation is 65%, in favour of the majority spin. Spin–orbit coupling, which is left out, splits the 5f bands of uranium, and DFT can miss strong correlation in them, so the real states at the Fermi level may be quite different."]}, "run_times": {"this_calculation": ["PBE+D3 single point, 18 runs: from 1 s (2 atoms, 7×7×7 k-mesh, spin-polarised) to 8 s (8 atoms, 432 k-points, spin-polarised, light settings) on 4 vCPUs (AMD EPYC), summing to 56 s.", "PBE+D3 single point, 2 runs (8 atoms, 2,000 k-points, spin-polarised): 35 to 54 s each on 16 vCPUs (Intel Xeon).", "PBE+D3 relaxation, 5 runs (spin-polarised): from 11 s (2 atoms, 15×15×15 k-mesh, 5 steps) to 28 s (8 atoms, 324 k-points, 6 steps) on 4 vCPUs (AMD EPYC), summing to 83 s.", "PBE+D3 relaxation, 2 runs (spin-polarised): 22 s (4 atoms, 3,600 k-points, 4 steps) and 24 s (8 atoms, 432 k-points, 6 steps) on 16 vCPUs (AMD EPYC).", "PBE+D3 single point with band energies (2 atoms, 20×20×20 k-mesh, bands at 232 k-points, spin-polarised): 6 s on 4 vCPUs (AMD EPYC).", "s-dftd3, D3 dispersion energies at several volumes (2 atoms): 1 s on 4 vCPUs (AMD EPYC).", "Together these used 46 vCPU-minutes."]}}